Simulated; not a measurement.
{"formula": "CaMnRhP2", "space_group": "I-4m2", "property": "magnetic moments under pressure", "method": {"name": "r²SCAN, from cells of slightly less and more volume with the shape and atoms relaxed, at 0 K", "program": "dft", "known_error": "In our tests of r²SCAN on three strongly magnetic metals, the net moment's fall with pressure was within 12% of the measured one in two of them, but three times too small in YFe₂, and in 29 crystals whose d ln m/d ln V was 1 or more, another meta-GGA found no magnetic order in half, and typically differed by a factor of two in the rest."}, "notes": ["The remaining notes are on the crystal's structure and ground state.", "A non-collinear magnetic order, of which none was calculated, may be lower.", "r²SCAN can give a metal moments that are too large, or that the real one lacks, and can choose the wrong order."], "caution": "The crystal's structure or ground state is in some doubt; see the notes after the results.", "structure": {"cell": {"a": 3.991, "c": 9.969}, "sites": [["Ca", "2a", 0, 0, 0], ["Mn", "2c", 0, 0.5, 0.25], ["Rh", "2d", 0, 0.5, 0.75], ["P", "4e", 0, 0, 0.3838]], "relaxed_in": "r²SCAN", "starting_structure": "a calculated one from the Open Quantum Materials Database"}, "values": {"log_moment_slope_with_log_volume": 0.81, "hydrostatic_bulk_modulus_GPa": 107}, "ground_state": {"method": "r²SCAN", "program": "dft", "energy_above_hull_meV_per_atom": 73, "magnetic_order": "antiferromagnetic"}, "notes_on_the_results": {"notes": ["With 2% less and more volume (steps of 0.02 in ln V), and the shape and atoms relaxed, in the same magnetic order, the pressure changes by +2.25 and −2.03 GPa, which is a bulk modulus of 107 GPa. Each 1% of volume changes a by 0.33% and c by 0.34%.", "The integral of the spin density's size, which is 0.81 μB per atom, changes by −1.71% when squeezed and by +1.53% when stretched, so d ln m/d ln V is 0.81.", "The remaining notes are on the crystal's structure and ground state.", "In its magnetic order, a distortion strains the crystal by up to 0.3% and shifts atoms by up to 0.03 Å, which is averaged out in the structure that is given."]}, "run_times": {"this_property": ["r²SCAN relaxation in a fixed cell, 7 runs (10 atoms, 675 k-points, spin-polarised): from 37 s (2 steps) to 74 s (4 steps) on 16 vCPUs (AMD EPYC), summing to 6.8 min."]}}